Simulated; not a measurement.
{"formula": "BaPd2P2", "space_group": "P4/mmm", "property": "phonon spectrum", "method": {"name": "harmonic phonons by finite displacements in r²SCAN", "program": "The DFT code for the forces and phonopy 4.13 for the interpolation, with our own scripts for the force constants and sums", "known_error": "In our tests on crystals that r²SCAN makes metals without moments, the entropy at 298 K was typically 2% from the measured one and at worst 13% too low (13 crystals), the highest optical frequency at Γ, without any longitudinal shift, typically 4% and at worst 14% (14), and the zone's boundary wasn't tested."}, "notes": ["The force constants are from frozen waves at 8 distinct wavevectors, on a superlattice that is at least 11 Å across.", "The electrons are smeared by 0.15 eV, which weakens any anomaly that comes from the Fermi surface.", "The sums over the modes are given whether or not the crystal survives to each temperature, and leave out anharmonicity, thermal expansion and the electrons' part.", "The k-points can move a metal's low modes far: in our tests a denser mesh raised one by half in one metal, and made a large imaginary one real in another.", "An instability that the Fermi surface causes between the calculated wavevectors could be missed, as could a weak one to a uniform strain.", "The Debye temperature is that of a Debye spectrum with the same mean frequency, and can lie far from the usual one, which rests on the sound waves.", "The dispersion's lines are in the reciprocal axes of the conventional cell, and run from Γ up to the wave that doubles the primitive cell. A point with * is interpolated, which is least sure for the lowest branches, and can make a real mode imaginary."], "caution": "The crystal's structure or ground state is in some doubt; see the notes after the results.", "structure": {"cell": {"a": 4.277, "c": 5.727}, "sites": [["Ba", "1a", 0, 0, 0], ["Pd", "2e", 0, 0.5, 0.5], ["P", "2h", 0.5, 0.5, 0.2931]], "relaxed_in": "r²SCAN", "starting_structure": "a calculated one from the Materials Project"}, "values": {"has_imaginary_modes": false, "highest_frequency_cm-1": 351, "optical_frequencies_at_gamma_cm-1": [83, 83, 87, 87, 88, 98, 145, 257, 257, 288, 288, 351], "frequencies_at_zone_boundary_cm-1": {"Z": [48, 48, 66, 66, 72, 84, 84, 92, 99, 210, 257, 257, 292, 292, 346], "X": [56, 62, 71, 77, 82, 83, 85, 96, 157, 184, 249, 251, 271, 286, 312], "R": [56, 62, 65, 68, 68, 81, 92, 103, 152, 225, 246, 252, 267, 292, 330], "M": [58, 58, 75, 82, 88, 88, 109, 152, 155, 213, 246, 246, 271, 271, 309], "A": [59, 59, 67, 74, 88, 88, 114, 148, 152, 236, 241, 241, 269, 269, 308]}, "dispersion_cm-1": {"(ζ, 0, 0)": {"ζ = 0": [0, 0, 0, 83, 83, 87, 87, 88, 98, 145, 257, 257, 288, 288, 351], "ζ = 1/8*": [19, 20, 43, 82, 85, 88, 90, 96, 97, 149, 255, 256, 287, 289, 349], "ζ = 1/4*": [36, 37, 67, 81, 85, 88, 92, 93, 123, 162, 252, 253, 284, 289, 338], "ζ = 3/8*": [50, 51, 75, 78, 81, 88, 88, 93, 147, 177, 250, 251, 276, 287, 321], "ζ = 1/2": [56, 62, 71, 77, 82, 83, 85, 96, 157, 184, 249, 251, 271, 286, 312]}, "(ζ, ζ, 0)": {"ζ = 0": [0, 0, 0, 83, 83, 87, 87, 88, 98, 145, 257, 257, 288, 288, 351], "ζ = 1/8*": [26, 40, 52, 84, 86, 87, 95, 97, 99, 154, 253, 256, 288, 289, 347], "ζ = 1/4": [46, 60, 80, 81, 86, 88, 94, 122, 127, 175, 246, 254, 285, 286, 335], "ζ = 3/8*": [57, 66, 71, 82, 87, 88, 104, 144, 146, 199, 245, 250, 276, 278, 317], "ζ = 1/2": [58, 58, 75, 82, 88, 88, 109, 152, 155, 213, 246, 246, 271, 271, 309]}, "(0, 0, ζ)": {"ζ = 0": [0, 0, 0, 83, 83, 87, 87, 88, 98, 145, 257, 257, 288, 288, 351], "ζ = 1/8*": [15, 15, 26, 81, 81, 87, 87, 90, 98, 155, 257, 257, 289, 289, 351], "ζ = 1/4*": [29, 29, 48, 77, 77, 85, 85, 94, 98, 178, 257, 257, 290, 290, 349], "ζ = 3/8*": [42, 42, 65, 70, 70, 84, 84, 95, 97, 201, 257, 257, 291, 291, 347], "ζ = 1/2": [48, 48, 66, 66, 72, 84, 84, 92, 99, 210, 257, 257, 292, 292, 346]}}, "density_of_states": {"bin_width_cm-1": 20, "percent_of_modes": [0, 1, 8, 17, 22, 5, 3, 4, 1, 2, 3, 1, 13, 5, 9, 1, 4, 2]}, "mean_frequency_cm-1": 158, "mean_frequency_by_element_cm-1": {"Ba": 79, "Pd": 108, "P": 247}, "debye_temperature_of_the_mean_frequency_K": 302, "widest_gap_cm-1": 14, "branch_groups": [{"branches": 12, "range_cm-1": [0, 257], "kinetic_energy_percent": {"Pd": 46, "P": 29, "Ba": 25}}, {"branches": 2, "range_cm-1": [267, 294], "kinetic_energy_percent": {"P": 81, "Pd": 19}}, {"branches": 1, "range_cm-1": [308, 351], "kinetic_energy_percent": {"P": 91}}], "zero_point_energy_meV_per_atom": 29.3, "vibrational_free_energy_meV_per_atom": {"50 K": 28, "100 K": 23, "200 K": 0, "298 K": -34, "600 K": -180, "1000 K": -433}, "vibrational_entropy_J_per_K_mol_atoms": {"50 K": 5.7, "100 K": 14.8, "200 K": 28.3, "298 K": 37.4, "600 K": 54.3, "1000 K": 66.9}, "isochoric_heat_capacity_J_per_K_mol_atoms": {"50 K": 9.7, "100 K": 16.5, "200 K": 21.9, "298 K": 23.4, "600 K": 24.5, "1000 K": 24.8}, "isochoric_specific_heat_at_298_K_J_per_g_K": 0.284, "mean_on_site_force_constant_N_per_m": {"Ba": 54, "Pd": 99, "P": 119}, "rms_displacement_along_one_axis_at_298_K_Å": {"Ba": 0.103, "Pd": 0.108, "P": 0.093}, "rms_displacement_along_one_axis_at_0_K_Å": {"Ba": 0.041, "Pd": 0.043, "P": 0.051}, "rms_displacement_by_axis_at_298_K_Å": {"Ba": {"c": 0.106, "perpendicular to c": 0.102}, "Pd": {"c": 0.127, "perpendicular to c": 0.097}, "P": {"c": 0.095, "perpendicular to c": 0.092}}}, "ground_state": {"method": "r²SCAN", "program": "dft", "energy_above_hull_meV_per_atom": 0, "magnetic_order": "none"}, "notes_on_the_results": {"notes": ["The zone's boundary is listed only where a wave doubles the cell. The softest mode there has 78% of its kinetic energy on Pd and 22% on P, and moves the atoms mostly perpendicular to c.", "The remaining notes are on the crystal's structure and ground state.", "Learned potentials relaxed some other structures of this formula and put them higher, and DFT didn't calculate them, so one may still be lower."]}, "run_times": {"this_property": ["r²SCAN single point (5 atoms, 768 k-points): 15 s on 4 vCPUs (AMD EPYC).", "r²SCAN single point, 24 runs: from 12 s (5 atoms, 768 k-points) to 48 s (20 atoms, 192 k-points) on 16 vCPUs (AMD EPYC), summing to 9.5 min.", "phonopy, phonon spectrum and thermal properties from given force constants (5 atoms): 2 s on 4 vCPUs (AMD EPYC).", "phonopy, phonon density of states from given force constants (5 atoms): 1 s on 4 vCPUs (AMD EPYC).", "phonopy, phonon dispersion from given force constants (5 atoms): 2 s on 4 vCPUs (AMD EPYC).", "Together these used 2.6 vCPU-hours."]}}